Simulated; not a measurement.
{"formula": "C11H11NO4", "space_group": "P-1", "property": "orbital make-up of the electronic states", "method": {"name": "r²SCAN+rVV10, with Löwdin's projections of the states", "program": "our DFT code", "known_error": "In our tests on 61 crystals, our DFT code and VASP agreed within 0.05 eV on a centre and 1 point on a share nine times in ten, but another choice of orbitals often changes a share by 10 to 60% of itself, and typically moves a centre by 0.1 eV, or by 0.3 for an early metal's d and 0.7 for a metal's p."}, "notes": ["Our DFT code projects the states on free atoms' orbitals, made orthogonal by Löwdin's method, and our own script averages over energy, so counts and shares are approximate.", "A shell's centre is the mean energy of the middle 80% of its filled states, over all its element's atoms, and its marks are the means around their 10% and 90% points. Its count includes its share of the bonds, so a formally empty shell has one too.", "Energies are from the valence-band top, and states are counted down to −12 eV. A shell may have gaps between its marks, so its centre is a mean and needn't be a level. Weight in a distant band can pull a mark far out, and the centre too.", "The shares of the highest filled and the lowest empty state are means over any states that are degenerate with them. Those within 0.3 eV can differ, since a flatter band nearby can outweigh that state.", "The rest of the states lies in shells that aren't named, such as most elements' outer s, or in no orbital, as between the atoms.", "The remaining notes are on the crystal's structure and ground state.", "In a crystal of molecules, the gap in r²SCAN+rVV10 was typically 35 to 45% narrower than by G₀W₀ in our tests."], "caution": "Some of these results are doubtful; see the notes after them.", "values": {"filled_shells": {"C 2p": {"electrons_per_atom": 2.6, "centre_eV": -5.26, "lower_mark_eV": -9.3, "upper_mark_eV": -1.6}, "H 1s": {"electrons_per_atom": 0.6, "centre_eV": -6.2, "lower_mark_eV": -10.1, "upper_mark_eV": -3.7}, "O 2p": {"electrons_per_atom": 4.8, "centre_eV": -3.68, "lower_mark_eV": -7.9, "upper_mark_eV": -1.0}, "N 2p": {"electrons_per_atom": 3.5, "centre_eV": -7.0, "lower_mark_eV": -11.2, "upper_mark_eV": -2.9}}, "shares_within_0.3_eV_of_the_valence_band_top_percent": {"C 2p": 69, "O 2p": 26, "N 2p": 3, "the rest": 1}, "shares_within_0.3_eV_of_the_conduction_band_bottom_percent": {"C 2p": 72, "N 2p": 17, "O 2p": 6, "H 1s": 2, "the rest": 3}, "shares_of_the_highest_filled_state_percent": {"C 2p": 70, "O 2p": 26, "N 2p": 3, "H 1s": 1, "the rest": 1}, "shares_of_the_lowest_empty_state_percent": {"C 2p": 75, "N 2p": 15, "O 2p": 3, "H 1s": 3, "the rest": 3}}, "structure": {"cell": {"a": 6.506, "b": 7.769, "c": 9.5, "alpha": 75.56, "beta": 87.7, "gamma": 78.25}, "sites": [["C", "2i", 0.1804, 0.3605, 0.2301], ["C", "2i", 0.1793, 0.3517, 0.376], ["C", "2i", 0.2116, 0.2031, 0.0249], ["C", "2i", 0.2138, 0.2008, 0.1813], ["C", "2i", 0.2074, 0.1647, 0.631], ["C", "2i", 0.2103, 0.1825, 0.4792], ["C", "2i", 0.2382, 0.9949, 0.723], ["C", "2i", 0.2474, 0.0247, 0.4253], ["C", "2i", 0.2774, 0.8366, 0.6715], ["C", "2i", 0.2854, 0.8495, 0.522], ["C", "2i", 0.3104, 0.6536, 0.7749], ["H", "2i", 0.06, 0.1799, -0.0042], ["H", "2i", 0.1593, 0.4888, 0.1496], ["H", "2i", 0.1569, 0.4756, 0.4129], ["H", "2i", 0.1837, 0.2855, 0.672], ["H", "2i", 0.2334, 0.3345, 0.9593], ["H", "2i", 0.2343, 0.9775, 0.8397], ["H", "2i", 0.2753, 0.9243, 0.239], ["H", "2i", 0.3351, 0.0967, 0.0014], ["H", "2i", 0.3219, 0.7357, 0.0525], ["H", "2i", 0.3496, 0.5987, 0.5629], ["H", "2i", 0.4449, 0.6647, 0.199], ["O", "2i", 0.2929, 0.6389, 0.9079], ["O", "2i", 0.3267, 0.7048, 0.468], ["O", "2i", 0.3327, 0.7618, 0.1472], ["O", "2i", 0.3543, 0.5179, 0.7164], ["N", "2i", 0.2475, 0.0412, 0.279]], "relaxed_in": "r²SCAN+rVV10", "starting_structure": "a measured one from the Crystallography Open Database"}, "ground_state": {"method": "r²SCAN+rVV10", "program": "our DFT code", "energy_above_hull_meV_per_atom": 146, "magnetic_order": "none"}, "notes_on_the_results": {"notes": ["What a shell has below the lowest energy that is counted, as in the 2s bands of N, O and F, is left out, so its count can be short. That limit may run through a band here, so the marks and centres of H 1s and N 2p may depend on it."]}, "run_times": {"this_property": ["Our DFT code, r²SCAN+rVV10 single point with density of states (54 atoms, 48 k-points, 432-point k-mesh for the density of states): 82 s on 16 vCPUs (AMD EPYC)."]}}